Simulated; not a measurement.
{"step": "Al(CH3CH(CH3)O)I2* → Al(CH3CH(CH3)O)I* + I*", "face": "Al₃Ti(110)", "about": "Part of a network of reactions for the thermal atomic layer deposition of Al3Ti on itself. The slab was cut from the crystal at rev-vdW-DF2's lattice (a = 3.833, c = 8.610 Å), and is 8.1 Å thick, with its lowest 57% of atoms held and Al outermost. In rev-vdW-DF2 it had the lowest surface energy of 23 endings of 9 low-index faces that aren't polar, each in its smallest cell, at chemical potentials midway between those of the film's equilibria with its two neighbouring solids. In rev-vdW-DF2's tests of this slab with Cl, CO and an adatom, a finer k-mesh than the energies' moved an energy of adsorption by up to 0.03 eV (1.9%), a wider cell (where the site was the same) by 0.007 eV (0.5%), and more held layers by 0.07 eV (4.5%), where the percentages are of those energies' mean size.", "method": "Plane-wave PAW DFT in our DFT code. rev-vdW-DF2 made the structures and vibrations, from starts that learned potentials proposed, and r²SCAN+rVV10, optB88-vdW and RPBE are single points on those structures. optB88-vdW is close kin to rev-vdW-DF2, so their agreement shows little, and RPBE has no dispersion, so it binds large fragments too weakly. A star marks what is adsorbed. Each fragment is alone in its cell on a clean face, where a film that grows is crowded and rough. Energies are electronic, with no zero-point energy unless they say so. The slab is Al66Ti18, with its lowest 48 atoms held, in a cell of 1.40 nm² by 27.5 Å, with a dipole correction. Its k-mesh is 2×2 shifted for structures and 3×3 shifted for energies, which are extrapolated from a Gaussian smearing of 0.2 eV. Each energy had a search for lower electronic states. rev-vdW-DF2's also tested for a magnet, and the other methods have spin only where it found one. Wavenumbers are with the slab held still, so by the reduced mass the stretch of a bond to one of its atoms is too low, by up to about half where that atom is much the lighter. Reactants and products are each at their lowest found, and apart, from runs that aren't among those timed here. Free molecules and solids were relaxed in rev-vdW-DF2 too, in cells and meshes of their own, and each method has one cutoff for them and the slab. Atoms count as bonded within 1.22 times the sum of their covalent radii plus 0.1 Å, and hollows of different stacking aren't told apart.", "search": "The learned potential PET-MAD began 18 scans and 40 guesses with the bonds half made, and refined the lowest, which it also tried at 24 other places. Another learned potential climbed from 32 copies of the lowest tops. DFT tried 2 of the lowest paths, and a lower one may exist. Moves between sites and conformers are taken to be faster than the step. One calculator jumped between all these structures, which is the likely cause of any warning on its trajectory's energy.", "known_errors": ["Against 15 barriers of small molecules on Ru, Rh, Ir and NiAl, derived from measurements (three are those of functionals that match molecular beams, one of them RPBE), the mean absolute error was 0.41 eV (46% of the mean size) in rev-vdW-DF2, 0.50 (55%) in r²SCAN+rVV10, 0.35 (39%) in optB88-vdW and 0.16 (18%) in RPBE. On average rev-vdW-DF2 put the 7 from the gas 0.56 eV (77%) too low, the 5 splittings on the surface 0.29 eV (31%) too low and the 3 recombinations 0.28 eV (22%) too high. In rev-vdW-DF2, 29 differences between them of over 0.2 eV (0.87 on average) were 58% off, and 86% had the right sign. So rev-vdW-DF2 missed our pass mark (0.2 eV and 25%, with differences under 50% off and 85% right in sign). RPBE met it. Trends between faces are barely tested. No measured case had a halogen, a precursor or a large ligand, or was on Mo or a silicide.", "In all 26 whole reactions that were checked against tabulated enthalpies (of metal halides, carbonyls and RuO₄), all four methods put the way from the gaseous precursor to the film too far uphill, by a mean 1.6 to 1.9 eV a molecule (47% to 57% of the mean size). Their spread doesn't show this error, and how it's shared among the steps is unknown.", "A random 162 steps were searched again on PET-MAD alone, about three times as hard and from another seed. In rev-vdW-DF2 its top was over 0.1 eV lower (about 14% of a typical barrier) in 24, and that much higher in 11. Only 10 of the lower ones were converged saddles that lead to the products, and those were at most 0.5 eV lower.", "As a test of the program alone, VASP made r²SCAN+rVV10 single points on the same structures for 1099 steps of smaller fragments without spin. Its barriers differed from our DFT code's by a mean 0.004 eV (0.6% of their mean size), and by at most 0.03."], "outcome": "The top is a saddle that was converged on DFT's forces, with a negative curvature along its mode. DFT relaxations from its two sides gave the structures before and after it. Those could stop at 0.05 eV/Å, so either may be a shelf and no true minimum.", "top_above_the_reactants_eV": {"rev-vdW-DF2": 0.12, "r²SCAN+rVV10": 0.14, "optB88-vdW": 0.13, "RPBE": 0.1, "range": "0.04 eV, 33% of their mean size (0.02 eV without RPBE)"}, "top_above_the_free_molecule_eV": {"rev-vdW-DF2": -2.81, "r²SCAN+rVV10": -2.91, "optB88-vdW": -2.84, "RPBE": -1.44, "range": "1.47 eV, 59% of their mean size (0.10 eV without RPBE)", "signs": "agree"}, "reaction_energy_eV": {"rev-vdW-DF2": 0.18, "r²SCAN+rVV10": 0.17, "optB88-vdW": 0.19, "RPBE": -0.01, "range": "0.20 eV, 145% of their mean size (0.02 eV without RPBE)", "signs": "too near zero to tell"}, "rates": {"about": "By transition-state theory, at kT/h over the highest in free energy of the top and the two sides, with no tunnelling, diffusion or count of equivalent paths. Where two fragments meet, a constant is per site, and is to be multiplied by both coverages. The adsorbate's atoms vibrate harmonically on a rigid slab, with imaginary modes and those under 50 cm⁻¹ raised to that, which understates the entropy of what is loosely bound.", "°C": [200, 300, 400], "forward": {"rev-vdW-DF2_zero_point_change_to_the_top_eV": -0.01, "rev-vdW-DF2_prefactor_over_the_top_at_300_°C_per_s": "2.1e+12", "log10_rate_constant_per_s": {"rev-vdW-DF2": [11.1, 11.3, 11.5], "r²SCAN+rVV10": [10.9, 11.1, 11.3], "optB88-vdW": [11.0, 11.3, 11.4], "RPBE": [11.4, 11.5, 11.7], "range": [0.5, 0.4, 0.4], "range_without_RPBE": [0.2, 0.2, 0.2]}}, "backward": {"rev-vdW-DF2_zero_point_change_to_the_top_eV": 0.0, "rev-vdW-DF2_prefactor_over_the_top_at_300_°C_per_s": "1.4e+12", "log10_rate_constant_per_s": {"rev-vdW-DF2": [12.8, 12.6, 12.6], "r²SCAN+rVV10": [12.5, 12.4, 12.4], "optB88-vdW": [12.8, 12.7, 12.6], "RPBE": [11.1, 11.3, 11.4], "range": [1.7, 1.4, 1.2], "range_without_RPBE": [0.3, 0.3, 0.2]}}, "from_the_gas": {"about": "Of an ideal gas that is trapped at every collision, and then either leaves or takes this step, on 15 sites a nm².", "collisions_per_site_and_s_at_10_Pa": [4400.0, 4000.0, 3700.0], "log10_chance_per_collision": {"rev-vdW-DF2": [0.0, 0.0, 0.0], "r²SCAN+rVV10": [0.0, 0.0, 0.0], "optB88-vdW": [0.0, 0.0, 0.0], "RPBE": [0.0, 0.0, 0.0], "range": [0.0, 0.0, 0.0], "range_without_RPBE": [0.0, 0.0, 0.0]}}}, "in_rev-vdW-DF2": {"apart": {"Al(CH3CH(CH3)O)I2*": "Al to 4 Al and 1 Ti; O to 1 Al; I to 1 Al (×2)", "Al(CH3CH(CH3)O)I*": "Al to 4 Al and 1 Ti; O to 1 Al", "I*": "I to 2 Al"}, "along_the_path": {"before": {"eV_against_the_top_on_the_structures_mesh": -0.12, "parting_Al1–I13_Å": 2.66, "bonded": "Al to 4 Al and 1 Ti; O to 1 Al; I to 1 Al (×2)"}, "top": {"eV_against_the_top_on_the_structures_mesh": 0.0, "parting_Al1–I13_Å": 3.27, "bonded": "Al to 4 Al and 1 Ti; O to 1 Al; I to 2 Al"}, "after": {"eV_against_the_top_on_the_structures_mesh": -0.02, "parting_Al1–I13_Å": 3.69, "bonded": "Al to 4 Al and 1 Ti; O to 1 Al; I to 2 Al"}}, "at_the_top": {"bonds_to_the_slab_Å": {"Al1–Ti(s)": [2.62], "Al1–Al(s)": [2.77, 2.86, 2.94, 3.03], "O12–Al(s)": [1.91], "I13–Al(s)": [2.83, 3.06]}, "own_bonds_Å": {"C2–C6": 1.52, "C6–C8": 1.52, "Al1–O12": 1.84, "C6–O12": 1.47, "Al1–I14": 2.6}, "bader_charge_e": -1.27, "bader_charges_e": {"Al1": 1.03, "C2": 0.02, "C6": 0.44, "C8": 0.01, "O12": -1.46, "I13": -0.66, "I14": -0.69}, "work_function_eV": {"clean": 4.3, "with_it": 4.25}, "d_band_centre_of_the_bonded_atoms_when_clean_eV": 1.23, "largest_move_of_a_slab_atom_Å": 0.19, "wavenumbers_cm-1": "24i 22 30 35 54 63 83 86 90 119 145 164 232 253 314 327 367 420 432 583 814 898 903 915 1085 1124 1156 1315 1331 1349 1365 1422 1427 1439 1447 2920 2927 2938 2995 3003 3017 3021", "structure_Å": "Al1 0.00 0.00 1.33; C2 2.85 1.39 3.53; H3 3.58 1.88 2.87; H4 3.12 1.63 4.57; H5 2.94 0.30 3.39; C6 1.44 1.86 3.24; H7 0.73 1.37 3.93; C8 1.28 3.37 3.32; H9 0.25 3.67 3.09; H10 1.96 3.88 2.62; H11 1.52 3.72 4.34; O12 1.04 1.41 1.90; I13 -2.50 1.69 2.57; I14 0.08 -1.79 3.22; Ti(s) -0.10 -0.11 -1.28; Al(s) 1.35 2.11 0.15; Al(s) -1.48 -2.26 -0.03; Al(s) -1.47 2.04 -0.04; Al(s) 1.29 -2.27 -0.02; Al(s) -4.17 2.02 0.02"}}, "notes": ["No barrier was sought between the gas and its adsorbed state.", "In rev-vdW-DF2, optB88-vdW the top lies below the reactants or the products, so the barrier is only the rise to the higher of those."], "run_times": ["a search for a fragment's poses with the learned potential PET-MAD (98 atoms): 671 s on 16 vCPUs (AMD EPYC).", "a search for a step's saddles with the learned potential PET-MAD (98 atoms): 924 s on 16 vCPUs (AMD EPYC).", "rev-vdW-DF2 search for a saddle and its ends in our DFT code, with the learned potential PET-MAD choosing the steps (98 atoms): 512 s on 16 vCPUs (AMD EPYC).", "rev-vdW-DF2 relaxation of a slab in our DFT code (84 atoms): 22 s on 16 vCPUs (AMD EPYC).", "rev-vdW-DF2 single point on a slab in our DFT code, with a search for lower electronic states, 3 runs (84 to 98 atoms): 15 to 773 s each on 16 vCPUs (AMD EPYC, Intel Xeon).", "r²SCAN+rVV10 single point on a slab in our DFT code, with a search for lower electronic states, 2 runs (84 to 98 atoms): 85 to 224 s each on 16 vCPUs (AMD EPYC, Intel Xeon).", "optB88-vdW single point on a slab in our DFT code, with a search for lower electronic states, 2 runs (84 to 98 atoms): 29 to 43 s each on 16 vCPUs (AMD EPYC).", "RPBE single point on a slab in our DFT code, with a search for lower electronic states, 2 runs (84 to 98 atoms): 21 to 62 s each on 16 vCPUs (AMD EPYC, Intel Xeon).", "searches for saddles and their ends with a learned potential, and not DFT (98 atoms): 22 s on one shared H100.", "rev-vdW-DF2 force constants of an adsorbate by finite differences in our DFT code, 3 runs (98 atoms): 556 to 669 s each on 16 vCPUs (AMD EPYC)."]}